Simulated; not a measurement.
{"formula": "Zr5CuSn3", "space_group": "P6_3/mcm", "property": "electric field gradients and quadrupole couplings", "method": {"name": "r²SCAN", "program": "dft", "known_error": "In our tests on 74 crystals, 83 quadrupole couplings of various elements lay typically 10% from the measured ones, and within 25% four times in five, though small ones can be far off."}, "notes": ["The gradients are for atoms at rest. Vzz is the tensor's principal value of largest size. A coupling is the size of eQVzz/h, for the isotope's tabulated quadrupole moment Q (Stone, IAEA, INDC(NDS)-0833, 2021). A site's number counts its element's sites in the structure's order.", "Spin–orbit coupling is left out, which can move the gradients at and beside Sn. In our tests it moved some heavy elements' by next to nothing, and Bi's in Bi₂Se₃ by over half."], "caution": "Some of these results are doubtful; see the notes after them.", "values": {"sites": {"Zr1": {"Vzz_1e21_V_per_m2": null}, "Zr2": {"Vzz_1e21_V_per_m2": 0.64, "asymmetry": 0.5, "isotope": "91Zr", "quadrupole_coupling_size_MHz": 2.73, "highest_NQR_line_MHz": 0.785}, "Cu": {"Vzz_1e21_V_per_m2": 0.54, "asymmetry": 0.0, "Vzz_axis": "along c (towards a neighbouring Cu)", "isotope": "63Cu", "quadrupole_coupling_size_MHz": 2.85, "highest_NQR_line_MHz": 1.43}, "Sn": {"Vzz_1e21_V_per_m2": 8.47, "asymmetry": 0.83}}}, "structure": {"cell": {"a": 8.651, "c": 5.869}, "sites": [["Zr", "4d", "1/3", "2/3", 0], ["Zr", "6g", 0.2616, 0, 0.25], ["Cu", "2b", 0, 0, 0], ["Sn", "6g", 0.6136, 0, 0.25]], "relaxed_in": "r²SCAN", "starting_structure": "a calculated one from the Materials Project"}, "ground_state": {"method": "r²SCAN", "program": "dft", "energy_above_hull_meV_per_atom": 0, "magnetic_order": "none"}, "notes_on_the_results": {"notes": ["In 10²¹ V/m², Vzz comes out as +0.02 (asymmetry 0.00) at Zr1. That isn't given as a value, since it changes much with the k-points.", "At Cu, a coarser mesh of k-points changes the gradient by 7%.", "By Löwdin's projections, Cu's d orbitals hold 9.65 electrons, and dxy + dx²−y² − (dxz + dyz)/2 − dz² is +0.02, with z along the axis of Vzz. These counts move charge from anions to cations, so they compare only between sites with like neighbours, and to about 0.03 electron. A positive imbalance makes Vzz more positive, but uneven p orbitals, which aren't counted, often outweigh it.", "At Zr2 and Sn, a coarser mesh of k-points may change the gradient by up to a quarter, or by 0.04 × 10²¹ V/m² where it is small.", "Where the asymmetry is near 1, Vzz's sign and axis say little."]}, "run_times": {"this_property": ["r²SCAN single point with electric field gradients, 2 runs (18 atoms): 12 s (324 k-points) and 14 s (704 k-points) on 16 vCPUs (AMD EPYC).", "r²SCAN single point (18 atoms, 324 k-points): 17 s on 16 vCPUs (AMD EPYC).", "Together these used 11 vCPU-minutes."]}}